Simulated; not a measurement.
{"material": "amorphous SiO₂/largely crystalline HfO₂ with an oxide layer of 75% Dy and 25% Al", "family": "dipole layers between amorphous silica and largely crystalline hafnia", "design": {"dopant": "Dy", "codopant": "Al", "share": 25}, "added_cations_1e14_per_cm2": {"Al": 1.81, "Dy": 5.44}, "method": "Learned potentials made this structure. NEP89 quenched the two films, and PET-MAD relaxed them, and then, with every mass set to 25 u, melted the middle of the stack at 5000 K, held it at 3200 K for 4.5 ps, cooled it to 1400 K in 9 ps and then to 100 K, and relaxed it. r²SCAN in our DFT code at 500 eV (PAW, Γ point, dipole correction) then relaxed it for up to 12 steps, towards 0.12 eV/Å. Atoms tagged 0 stayed where the potentials put them, and those tagged 2 moved as one body. The undoped stacks' and crystalline oxides' values were calculated beforehand in our DFT code, with the same PAW files. A threshold shift is the vacuum step of a blank, which is the same stack with a layer of HfO₂, less this stack's. The learned potential is poor for open 4f shells, so it melted Y in place of Dy, and only the DFT relaxation tells the two apart. There Dy is trivalent, with its 4f electrons held in the core, so their levels are left out of the gap.", "check_against_measurements": "This method missed its check: for six elements, differences between mean shifts were 0.32 V off, where 0.25 was allowed and predicting no change gives 0.44. That supports a large change's direction, and not its size. The other quantities are unchecked. Measured with Al alone, in other stacks: +40 mV for each 10¹⁴/cm² (Suarez-Segovia et al., IEEE Electron Device Letters), and +0.12 V for 0.56 nm of its oxide (Zheng et al., IEEE Transactions on Electron Devices, 2022). Measured with Dy alone, in other stacks: about −0.25 V from a 1 nm cap, of which an unknown share reached the interface (Van Elshocht et al., Journal of Vacuum Science and Technology B 27, 209, 2009).", "limits": "There is no silicon channel, gate metal or fixed charge, and the layer was put at the interface by hand. The potentials have no explicit long-range electrostatics. PET-MAD's energies favour large dipoles more than r²SCAN's do, so it probably exaggerates differences between layers. The slab's free faces can set its gap. The melt's height is fixed by an assumed volume for each oxide, which the added thickness mostly repeats.", "note": "This is one small glass. Its step scatters from glass to glass by 0.6 to 1.2 V, depending on the layer, so only the mean of many is a prediction. A state's shares are as our DFT code divides it among the atoms, and another division would give other shares.", "caution": "Some of these results are doubtful; see the notes after them.", "zero_of_the_shifts": "The blank only adds HfO₂ to HfO₂, which should shift nothing, yet its vacuum step lies 0.26 ± 0.05 V from that of the stack with no layer, for an unknown cause. So the zero of these shifts is unsure by about that much, and those from the blank were mostly more negative than the measured ones.", "threshold_shift_of_all_cells_V": {"mean": -0.287, "standard_error": 0.082, "cells": 128, "mean_from_the_stack_with_no_layer": -0.023}, "r2SCAN": {"vacuum_step_hafnia_less_silica_eV": -2.524, "slab_gap_eV": 4.0, "highest_filled_state_shares": {"O": 0.96, "Si": 0.04, "Hf": 0.0, "Al": 0.0, "Dy": 0.0}, "lowest_empty_state_shares": {"O": 0.41, "Si": 0.0, "Hf": 0.57, "Al": 0.0, "Dy": 0.02}, "threshold_shift_V": 1.776, "largest_force_left_eV_per_angstrom": 0.118, "dopants": {"Al": {"effective_coordination_number": 3.96, "oxygen_bond_angstrom": 1.774, "share_of_its_oxygens_on_Si": 0.43, "share_of_its_oxygens_on_Hf": 0.14}, "Dy": {"effective_coordination_number": 5.26, "oxygen_bond_angstrom": 2.286, "share_of_its_oxygens_on_Si": 0.3, "share_of_its_oxygens_on_Hf": 0.61}}, "Si_O_Si_bridges": 42, "oxygens_on_one_Si": 13, "O_O_bonds": 0}, "structure_from_the_learned_potentials": {"cell_angstrom": [10.5, 10.5, 29.0], "elements": "O Si Si O Si Si O O O O O O O O Si Si O Si O O Si O Si O O O O O O O O O Si Si Si Si O Si O O O O O O O O O Si Si Si O O Si O Si Si Si O O Si O Si O O O O O O O O Si O O O O Hf O Hf Hf O O Hf O O Hf O O O O O O O O O Hf O O O O Hf Hf O Hf Hf Hf O O Hf O Hf O O Hf Hf Hf O Hf O Hf Hf O Hf O O O O O O O O O O O O Hf O O Hf O O Hf Hf O O O O O Al O Dy Dy O O O O O O O Dy Dy Dy Al O Dy", "tags": "00111101010010011110101010000111100000111001111110000100010111100000100121211221211121122222111212121221122221222221121211111112212111122221121211111111111111111111", "positions_angstrom": [[3.792, 8.636, 7.671], [7.759, 6.128, 5.938], [9.452, 1.064, 9.391], [5.622, 1.287, 10.728], [0.002, 8.702, 8.941], [0.413, 7.894, 11.85], [2.529, 9.743, 5.742], [4.204, 5.339, 9.921], [0.84, 8.974, 7.545], [9.616, 7.368, 8.888], [9.82, 1.981, 8.073], [0.315, 0.647, 6.053], [0.774, 8.466, 10.382], [5.934, 2.507, 5.647], [5.158, 8.145, 8.412], [5.944, 0.81, 12.218], [8.403, 3.397, 11.691], [3.186, 1.256, 9.058], [7.302, 1.347, 13.0], [5.305, 6.587, 8.029], [0.138, 1.333, 17.75], [7.894, 6.068, 7.549], [4.988, 5.58, 11.313], [7.062, 10.428, 5.601], [7.97, 1.235, 10.001], [6.581, 5.103, 5.489], [7.075, 1.338, 7.799], [5.059, 8.904, 5.364], [7.426, 7.683, 5.528], [5.076, 8.507, 9.974], [0.851, 9.005, 13.053], [6.654, 3.304, 9.521], [7.575, 4.147, 10.527], [0.003, 4.905, 6.076], [1.467, 10.311, 6.826], [2.9, 5.617, 5.871], [6.392, 8.9, 7.669], [5.436, 4.038, 5.955], [1.824, 1.683, 12.523], [5.221, 7.066, 12.07], [0.105, 1.351, 10.544], [0.161, 3.307, 5.923], [8.515, 2.015, 5.75], [6.523, 5.125, 11.283], [1.196, 6.554, 12.309], [9.322, 7.729, 12.229], [2.521, 2.558, 9.958], [8.357, 2.663, 13.112], [6.428, 1.677, 9.275], [7.073, 1.446, 6.181], [10.377, 5.223, 7.675], [4.625, 1.343, 8.379], [3.629, 8.592, 6.035], [8.722, 5.017, 9.798], [6.535, 8.962, 6.03], [9.963, 1.967, 6.453], [4.356, 5.309, 8.294], [1.414, 0.934, 18.632], [9.2, 5.596, 5.355], [1.692, 1.454, 10.907], [2.661, 0.249, 10.306], [4.904, 8.619, 11.574], [9.561, 9.99, 9.037], [1.372, 5.433, 5.403], [4.016, 4.548, 5.283], [2.956, 5.472, 7.496], [5.168, 4.098, 7.57], [2.117, 0.875, 7.9], [9.874, 2.703, 18.281], [3.246, 7.139, 5.463], [9.157, 5.873, 8.528], [5.963, 9.679, 12.229], [4.294, 7.466, 23.716], [2.752, 3.569, 17.832], [0.796, 10.281, 23.672], [5.979, 10.43, 19.613], [3.141, 9.071, 17.783], [0.796, 3.661, 22.182], [4.296, 8.912, 22.195], [10.487, 6.589, 14.897], [6.048, 5.076, 21.7], [2.447, 4.804, 19.398], [7.649, 1.795, 16.385], [6.018, 4.08, 17.872], [4.295, 3.66, 22.184], [0.802, 3.943, 20.167], [9.497, 0.147, 17.829], [6.047, 10.326, 21.71], [0.795, 5.026, 23.657], [7.793, 10.28, 23.671], [7.798, 5.027, 23.657], [2.546, 5.075, 21.701], [7.799, 4.13, 19.899], [8.797, 4.771, 17.434], [2.522, 10.043, 19.482], [7.793, 2.222, 23.713], [0.6, 1.761, 16.234], [7.793, 7.467, 23.715], [4.316, 3.772, 20.009], [6.044, 6.322, 23.287], [7.829, 10.196, 16.328], [4.293, 2.22, 23.715], [0.796, 8.914, 22.197], [7.828, 2.968, 17.99], [6.097, 2.243, 14.865], [2.546, 2.546, 21.9], [9.546, 7.8, 21.905], [7.795, 8.914, 22.196], [9.544, 10.326, 21.715], [9.085, 7.773, 14.169], [6.044, 7.799, 21.904], [2.544, 10.327, 21.712], [9.544, 6.321, 23.287], [9.544, 1.079, 23.296], [2.545, 6.322, 23.287], [0.938, 5.464, 18.197], [5.886, 5.144, 19.642], [0.795, 2.223, 23.711], [9.389, 8.828, 19.091], [6.044, 1.075, 23.294], [4.101, 0.94, 19.261], [9.722, 5.014, 19.407], [4.878, 1.562, 13.272], [4.409, 9.014, 20.052], [7.722, 9.33, 20.025], [7.398, 6.91, 14.739], [8.463, 8.433, 17.234], [9.544, 2.547, 21.901], [4.299, 10.278, 23.669], [3.493, 8.958, 12.187], [4.296, 5.026, 23.657], [5.947, 9.557, 17.779], [7.522, 3.518, 14.225], [0.786, 9.021, 19.933], [4.695, 7.788, 18.225], [9.546, 5.075, 21.699], [6.043, 2.547, 21.9], [7.794, 3.662, 22.182], [2.546, 7.801, 21.905], [6.455, 6.84, 18.863], [4.477, 2.587, 18.196], [2.545, 1.077, 23.294], [6.557, 1.72, 18.958], [0.795, 7.467, 23.716], [2.94, 7.161, 14.338], [3.963, 6.19, 19.209], [9.751, 2.161, 13.657], [2.558, 8.756, 13.597], [1.814, 4.489, 14.606], [0.528, 0.575, 14.169], [0.707, 4.096, 16.469], [9.139, 9.712, 14.875], [4.898, 3.903, 14.834], [2.59, 10.095, 14.737], [9.289, 6.885, 19.29], [5.185, 7.081, 16.428], [6.236, 10.461, 15.195], [4.645, 1.745, 16.416], [3.264, 3.197, 13.391], [5.025, 6.098, 14.386], [4.257, 10.154, 16.078], [1.483, 6.14, 14.002], [4.132, 4.897, 12.49], [7.512, 6.528, 16.927]]}, "structure_after_r2SCAN": {"cell_angstrom": [10.5, 10.5, 29.0], "elements": "O Si Si O Si Si O O O O O O O O Si Si O Si O O Si O Si O O O O O O O O O Si Si Si Si O Si O O O O O O O O O Si Si Si O O Si O Si Si Si O O Si O Si O O O O O O O O Si O O O O Hf O Hf Hf O O Hf O O Hf O O O O O O O O O Hf O O O O Hf Hf O Hf Hf Hf O O Hf O Hf O O Hf Hf Hf O Hf O Hf Hf O Hf O O O O O O O O O O O O Hf O O Hf O O Hf Hf O O O O O Al O Dy Dy O O O O O O O Dy Dy Dy Al O Dy", "tags": "00111101010010011110101010000111100000111001111110000100010111100000100121211221211121122222111212121221122221222221121211111112212111122221121211111111111111111111", "positions_angstrom": [[3.792, 8.636, 7.671], [7.759, 6.128, 5.938], [9.422, 1.02, 9.332], [5.668, 1.023, 10.627], [-0.061, 8.705, 8.878], [0.324, 7.694, 11.649], [2.529, 9.743, 5.742], [4.13, 5.305, 9.888], [0.84, 8.974, 7.545], [9.571, 7.359, 8.921], [9.82, 1.981, 8.073], [0.315, 0.647, 6.053], [0.724, 8.5, 10.308], [5.934, 2.507, 5.647], [5.158, 8.145, 8.412], [6.042, 0.58, 12.108], [8.286, 3.473, 11.792], [3.21, 1.146, 9.069], [7.342, 1.236, 12.93], [5.305, 6.587, 8.029], [-0.043, 0.904, 17.556], [7.894, 6.068, 7.549], [5.046, 5.501, 11.186], [7.062, 10.428, 5.601], [7.996, 1.295, 10.002], [6.581, 5.103, 5.489], [7.075, 1.338, 7.799], [5.059, 8.904, 5.364], [7.426, 7.683, 5.528], [5.03, 8.419, 9.987], [0.734, 8.719, 12.916], [6.541, 3.258, 9.645], [7.585, 4.146, 10.492], [0.003, 4.905, 6.076], [1.467, 10.311, 6.826], [2.9, 5.617, 5.871], [6.392, 8.9, 7.669], [5.436, 4.038, 5.955], [1.706, 1.253, 12.513], [5.054, 6.916, 12.07], [0.102, 1.156, 10.481], [0.161, 3.307, 5.923], [8.515, 2.015, 5.75], [6.628, 5.352, 11.012], [1.162, 6.354, 11.985], [9.241, 7.424, 11.994], [2.592, 2.342, 10.186], [8.251, 2.651, 13.164], [6.414, 1.645, 9.258], [7.073, 1.446, 6.181], [10.377, 5.223, 7.675], [4.625, 1.343, 8.379], [3.629, 8.592, 6.035], [8.8, 4.867, 9.724], [6.535, 8.962, 6.03], [9.963, 1.967, 6.453], [4.356, 5.309, 8.294], [1.275, 0.465, 18.361], [9.2, 5.596, 5.355], [1.665, 1.126, 10.89], [2.663, 0.01, 10.196], [4.915, 8.497, 11.589], [9.439, 9.955, 8.919], [1.372, 5.433, 5.403], [4.016, 4.548, 5.283], [2.956, 5.472, 7.496], [5.168, 4.098, 7.57], [2.117, 0.875, 7.9], [9.59, 2.116, 18.254], [3.246, 7.139, 5.463], [9.157, 5.873, 8.528], [6.118, 9.457, 12.131], [4.162, 6.965, 23.359], [2.729, 2.978, 17.507], [0.665, 9.78, 23.314], [5.867, 9.889, 19.281], [3.006, 8.541, 17.462], [0.664, 3.16, 21.824], [4.165, 8.411, 21.837], [10.338, 6.052, 14.553], [5.916, 4.575, 21.342], [2.286, 4.266, 18.883], [7.506, 1.296, 16.084], [5.884, 3.563, 17.542], [4.163, 3.159, 21.826], [0.704, 3.485, 19.804], [9.399, -0.371, 17.526], [5.916, 9.824, 21.352], [0.663, 4.525, 23.299], [7.662, 9.779, 23.313], [7.666, 4.526, 23.299], [2.414, 4.573, 21.343], [7.648, 3.67, 19.542], [8.657, 4.18, 16.991], [2.375, 9.529, 19.133], [7.661, 1.721, 23.355], [0.336, 1.439, 16.056], [7.661, 6.966, 23.358], [4.196, 3.271, 19.69], [5.913, 5.821, 22.929], [7.645, 9.719, 16.014], [4.162, 1.719, 23.357], [0.664, 8.413, 21.839], [7.661, 2.442, 17.702], [5.892, 1.945, 14.717], [2.415, 2.045, 21.542], [9.414, 7.298, 21.547], [7.664, 8.412, 21.838], [9.413, 9.825, 21.357], [8.96, 7.374, 13.921], [5.913, 7.298, 21.546], [2.413, 9.826, 21.355], [9.413, 5.82, 22.929], [9.412, 0.578, 22.938], [2.413, 5.821, 22.929], [0.746, 4.775, 17.646], [5.742, 4.64, 19.301], [0.664, 1.721, 23.354], [9.274, 8.301, 18.709], [5.913, 0.574, 22.936], [3.98, 0.376, 18.94], [9.615, 4.434, 18.971], [4.865, 1.256, 13.078], [4.286, 8.478, 19.718], [7.61, 8.785, 19.663], [7.28, 6.52, 14.457], [8.372, 7.932, 16.833], [9.413, 2.046, 21.543], [4.168, 9.777, 23.311], [3.588, 8.963, 12.315], [4.165, 4.525, 23.299], [5.835, 9.05, 17.44], [7.287, 3.382, 14.258], [0.656, 8.483, 19.576], [4.558, 7.273, 17.931], [9.414, 4.573, 21.342], [5.912, 2.046, 21.543], [7.662, 3.16, 21.824], [2.414, 7.299, 21.547], [6.324, 6.351, 18.574], [4.378, 2.057, 17.954], [2.414, 0.576, 22.937], [6.438, 1.183, 18.685], [0.664, 6.966, 23.358], [2.805, 6.874, 14.111], [3.81, 5.651, 18.808], [9.681, 2.316, 13.824], [2.417, 8.517, 13.476], [1.725, 4.15, 14.092], [0.332, 0.295, 14.053], [0.159, 3.74, 15.641], [9.008, 9.336, 14.562], [4.613, 3.493, 14.643], [2.29, 9.79, 14.69], [9.184, 6.326, 18.775], [5.128, 6.578, 16.174], [6.083, 9.918, 14.881], [4.575, 1.238, 16.163], [3.22, 2.894, 12.969], [4.929, 5.712, 14.193], [4.133, 9.682, 15.813], [1.408, 5.827, 13.648], [4.396, 4.543, 12.288], [7.411, 6.028, 16.653]]}, "notes_on_the_results": {"known_limit": "Where our DFT code holds a lanthanide's 4f shell in the core, it uses pslibrary's PAW files with an added f projector. That projector was set by agreement with VASP, so a repeat in VASP isn't wholly independent. "}, "run_times": ["melt and quench of 2 cells with the learned potential PET-MAD, 64 runs (164 atoms): 2,226 to 5,604 s each on 4 vCPUs (AMD EPYC, Intel Xeon).", "r²SCAN relaxation in our DFT code, 128 runs (164 atoms): 126 to 999 s each on 16 vCPUs (AMD EPYC, Intel Xeon).", "HSE06 single point in our DFT code, 4 runs (164 atoms): 630 to 1,630 s each on 16 vCPUs (AMD EPYC, Intel Xeon)."]}